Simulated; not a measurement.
{"formula": "Zr3Co", "space_group": "Cmcm", "property": "vacancy", "of": {"defect": "Co vacancy", "charge": 0}, "method": {"name": "r²SCAN supercell, relaxed in a fixed cell", "program": "dft", "known_error": "In 25 pure metals the vacancy's energy was 0.3 eV from the measured one on average and up to 1.1 eV off; no alloy or metallic compound was checked, and of magnetic compounds only two oxides, whose O vacancies were 0.3 and 0.9 eV too high."}, "notes": ["It is in an antiferromagnetic supercell of 48 atoms that repeats every 9.6 Å.", "In the compound the chemical potential of Co is at most its element's, and wherever it is lower, the vacancy costs less by as much.", "The remaining notes are on the crystal's structure and ground state.", "r²SCAN puts the magnetic metals Cr, Fe and Co too low in energy beside many of their compounds, so one that has been made can seem unstable, most of all where that element is among its competing phases.", "r²SCAN can give a metal moments that are too large, or that the real one lacks, and can choose the wrong order."], "caution": "The crystal's structure or ground state is in some doubt; see the notes after the results.", "values": {"formation_energy_with_its_atom_put_in_its_element_eV": 1.27, "the_same_with_no_atom_moved_eV": 1.43, "element_as": "ferromagnetic fcc Co (space group Fm-3m, lower in r²SCAN than its usual form)", "change_of_net_moment_muB": 3.3}, "structure": {"cell": {"a": 3.201, "b": 10.823, "c": 9.206}, "sites": [["Zr", "4c", 0, 0.083, 0.25], ["Zr", "8f", 0, 0.3666, 0.0557], ["Co", "4c", 0, 0.7746, 0.25]], "relaxed_in": "r²SCAN", "starting_structure": "a measured one from the Crystallography Open Database"}, "ground_state": {"method": "r²SCAN", "program": "dft", "energy_above_hull_meV_per_atom": 24, "magnetic_order": "antiferromagnetic"}, "notes_on_the_results": {"notes": ["Relaxing moves the nearest atoms: 6 Zr by 0.06 Å inwards.", "A learned potential (PET-OMat) gave DFT its first guess, and found no other low minimum by pushing the atoms around this vacancy.", "The remaining notes are on the crystal's structure and ground state.", "Learned potentials relaxed some other structures of this formula and put them higher, and DFT didn't calculate them, so one may still be lower."]}, "run_times": {"this_property": ["The learned potential PET-OMat, relaxations of a supercell with a vacancy (47 atoms, 1 defect position): 21 s on 16 vCPUs (Intel Xeon).", "r²SCAN relaxation in a fixed cell, 2 runs (16 k-points, spin-polarised): 1.7 min (48 atoms, 4 steps) and 2.3 min (47 atoms, 5 steps) on 16 vCPUs (AMD EPYC).", "r²SCAN single point, 3 runs (spin-polarised): from 65 s (16 atoms, 450 k-points) to 9.7 min (47 atoms, 150 k-points) on 16 vCPUs (AMD EPYC), summing to 12 min.", "r²SCAN single point (16 atoms, 48 k-points, spin-polarised): 32 s on 4 vCPUs (AMD EPYC).", "Together these used 4.5 vCPU-hours.", "Its runs, timed or not, include those on the perfect crystal, but not any shared ones behind its element's energy."]}}